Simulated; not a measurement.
{"formula": "Ra2CaPuO6", "space_group": "C2/m", "property": "Bader charges", "method": {"name": "r²SCAN+U (U = 1 eV on Pu), with Bader's analysis of the density", "program": "our DFT code", "known_error": "In our tests on over 100 crystals, our DFT code's and VASP's mean charges of an element differed by 0.01 e in the median, and by about 0.3 e at most, in perchlorates, where our DFT code's match a calculation with all the electrons."}, "notes": ["A Bader charge is not an oxidation state: in a salt it's usually smaller, and in an alloy it also counts how the atoms share the space.", "Our own script averages the atoms' charges, and gives any maximum of the density on a bond between two like atoms of a non-metal or metalloid to those atoms.", "The values leave out spin–orbit coupling.", "The remaining notes are on the crystal's structure and ground state.", "Nearly all the compounds of Ra from which the hull is built are copies of like elements' compounds, so a missing competing phase is likelier than usual.", "With spin–orbit coupling a gap in r²SCAN+U is usually too narrow, so it needn't be nearer the real one than the gap without.", "r²SCAN+U can choose the wrong magnetic order, or give one to a crystal that really has none."], "caution": "The crystal's structure or ground state is in some doubt; see the notes after the results.", "values": {"mean_charges_e": {"Ra": 1.63, "Ca": 1.58, "Pu": 2.62, "O": -1.24}, "mean_basin_volumes_Å3": {"Ra": 26.9, "Ca": 11.2, "Pu": 13.4, "O": 14.7}}, "structure": {"cell": {"a": 10.676, "b": 6.16, "c": 6.208, "beta": 125.23}, "sites": [["Ra", "4i", 0.25, 0, 0.75], ["Ca", "2a", 0, 0, 0], ["Pu", "2d", 0, 0.5, 0.5], ["O", "4i", 0.2643, 0, 0.2267], ["O", "8j", 0.0183, 0.2642, 0.2824]], "relaxed_in": "r²SCAN+U (U = 1 eV on Pu)", "starting_structure": "a guess, made by putting other elements into another crystal's structure, with its cell estimated from like compounds, by learned potentials and a fit to DFT's volumes"}, "ground_state": {"method": "r²SCAN+U", "program": "our DFT code", "energy_above_hull_meV_per_atom": 0, "magnetic_order": "antiferromagnetic"}, "notes_on_the_results": {"notes": ["The remaining notes are on the crystal's structure and ground state.", "The crystal's relaxation began in space group P2_1/c with 20 atoms in the primitive cell, and ended within 0.03 Å of the higher symmetry of space group C2/m.", "The ground state's moments on plutonium are the spins alone, without the orbital moments that spin–orbit coupling brings. The real moments on plutonium, and their order, may be quite different, or they may vanish."]}, "run_times": {"this_property": ["Our DFT code, r²SCAN+U single point with Bader charges (40 atoms, 54 k-points, spin-polarised): 90 s on 16 vCPUs (Intel Xeon)."]}}